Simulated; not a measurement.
{"formula": "Cu2Co3Mn3O16", "space_group": "Cm", "property": "relaxed structure and formation energy", "method": {"name": "r²SCAN+U (U = 2.3 eV on Co and 1.7 eV on Mn)", "program": "dft", "known_error": "On oxides and halides with a U in our tests, it missed measured formation enthalpies by 0.03 eV per atom and volumes by 1% on average. Its competing phases and elements may have used any of our builds. Put on one zero, their energies agreed within 0.13 meV per atom in nine of ten, but about one magnetic run in fifty ended in another state."}, "notes": ["A learned potential took the relaxation's first steps, and DFT finished it. No distortion of lower symmetry was looked for, except any that an order of spins or orbitals brings, so the crystal may be unstable against one.", "The hull is built from a list of measured and predicted phases of these elements, in the same method. Most of those were relaxed by a learned potential and then loosely by DFT, which in a few left the potential's cell as it was.", "The energies of the metals with a U, and of O₂, F₂ and Cl₂, each have a shift that is fitted to measured formation enthalpies.", "A label such as Cu1 counts that element's sites, in the structure's order.", "The formation energy is relative to fcc Cu, Co's fitted energy, Mn's fitted energy and O₂'s fitted energy.", "r²SCAN binds monovalent Cu in oxides too weakly against divalent Cu and the metal, by about 0.1 eV for each Cu atom in our test against measurement. So it makes Cu₂O unstable against CuO and Cu, though the real one is stable.", "r²SCAN+U can choose the wrong magnetic order, or give one to a crystal that really has none."], "caution": "Some of these results are doubtful; see the notes after them.", "structure": {"cell": {"a": 9.736, "b": 5.607, "c": 8.76, "beta": 92.89}, "sites": [["Cu", "2a", 0, 0, 0], ["Cu", "2a", 0.3319, 0, 0.4982], ["Co", "2a", 0.4986, 0, 0.7783], ["Co", "4b", 0.0873, 0.2509, 0.2767], ["Mn", "2a", 0.8401, 0, 0.2716], ["Mn", "4b", 0.2472, 0.2471, 0.7733], ["O", "2a", 0.0075, 0, 0.3846], ["O", "2a", 0.1441, 0, 0.1494], ["O", "2a", 0.1754, 0, 0.6494], ["O", "2a", 0.3346, 0, 0.8851], ["O", "2a", 0.5138, 0, 0.3756], ["O", "2a", 0.6595, 0, 0.6659], ["O", "2a", 0.6671, 0, 0.166], ["O", "2a", 0.8347, 0, 0.8814], ["O", "4b", 0.0841, 0.258, 0.8803], ["O", "4b", 0.2543, 0.2505, 0.3797], ["O", "4b", 0.4022, 0.2159, 0.6462], ["O", "4b", 0.4281, 0.2744, 0.1486]], "relaxed_in": "r²SCAN+U (U = 2.3 eV on Co and 1.7 eV on Mn)", "before_relaxation": {"source": "a calculated one from the Materials Project", "space_group": "Cm", "cell": {"a": 9.82, "b": 5.683, "c": 8.879, "beta": 92.62}, "sites": [["Cu", "2a", 0, 0, 0], ["Cu", "2a", 0.332, 0, 0.4975], ["Co", "2a", 0.5001, 0, 0.7804], ["Co", "4b", 0.0842, 0.2498, 0.2794], ["Mn", "2a", 0.8363, 0, 0.2728], ["Mn", "4b", 0.2492, 0.2467, 0.7745], ["O", "2a", 0.0048, 0, 0.3853], ["O", "2a", 0.142, 0, 0.1536], ["O", "2a", 0.1783, 0, 0.6505], ["O", "2a", 0.3368, 0, 0.8865], ["O", "2a", 0.511, 0, 0.3789], ["O", "2a", 0.6612, 0, 0.6686], ["O", "2a", 0.6618, 0, 0.1698], ["O", "2a", 0.8328, 0, 0.8869], ["O", "4b", 0.0839, 0.2584, 0.8813], ["O", "4b", 0.2494, 0.2518, 0.3827], ["O", "4b", 0.4056, 0.2138, 0.6482], ["O", "4b", 0.4272, 0.2745, 0.1516]]}}, "values": {"formation_energy_eV_per_atom": -1.041, "energy_above_hull_meV_per_atom": 175, "band_gap_eV": 0.43, "gap_is_direct": false, "least_direct_gap_eV": 0.55, "density_g_per_cm3": 5.04, "volume_Å3_per_atom": 9.95, "magnetic_order": "ferrimagnetic", "kind_of_order_is_decided_in_this_method": false, "net_moment_μB_per_formula_unit": 6.0, "dimensions_of_bonding": 3, "is_polar": true, "nearest_neighbours_Å": {"Co–O": 1.8, "Mn–O": 1.86, "Cu–O": 1.87}, "neighbours": {"Cu1 and Cu2": "6 O at 1.87 to 2.12 Å [CuO₆ octahedron, uneven bonds, angles 79 to 97°]", "Co1 and Co2": "6 O at 1.80 to 1.90 Å [CoO₆ octahedron, angles 80 to 99°]", "Mn1 and Mn2": "6 O at 1.86 to 1.93 Å [MnO₆ octahedron, angles 81 to 98°]", "O1 and O7": "1 Mn at 1.86 to 1.88 Å and 2 Co at 1.88 to 1.89 Å", "O2": "1 Cu at 1.87 Å and 2 Co at 1.90 Å", "O3 and O8": "2 Mn at 1.87 to 1.88 Å and 1 Cu at 1.87 to 2.07 Å", "O4 and O6": "2 Mn at 1.88 Å and 1 Co at 1.89 Å", "O5": "2 Co at 1.81 Å (101° apart) and 1 Cu at 2.12 Å", "O9, O10, O11 and O12": "1 Co at 1.80 to 1.89 Å, 1 Mn at 1.88 to 1.93 Å and 1 Cu at 1.88 to 1.99 Å"}, "shortest_distances_of_other_pairs_Å": {"Mn–Mn": 2.77, "Co–Mn": 2.79, "Co–Co": 2.79, "Cu–Co": 2.87, "Cu–Mn": 2.91}, "lowest_mixture_of_other_formulas": [{"formula": "MnO2", "space_group": "P4_2/mnm", "share_of_atoms": 0.375, "formation_energy_eV_per_atom": -1.836, "structure_is_from": "the Materials Project"}, {"formula": "Co3O4", "space_group": "Fd-3m", "share_of_atoms": 0.292, "formation_energy_eV_per_atom": -1.309, "structure_is_from": "the Materials Project"}, {"formula": "Cu3O4", "space_group": "P2_1/c", "share_of_atoms": 0.194, "formation_energy_eV_per_atom": -0.753, "structure_is_by_analogy": true}, {"formula": "O2", "share_of_atoms": 0.139}], "energy_above_that_mixture_meV_per_atom": 175}, "notes_on_the_results": {"notes": ["One compound that might be among its lowest competing phases, Cu₅Co₁₉O₃₂ (structure by analogy, space group R3m, with 56 atoms in its primitive cell), went uncalculated, so the energy above the hull may be too low.", "Through its 6 O, Cu1 shares edges with 2 Co and 1 Mn, and corners with 2 Co and 4 Mn. Through its 6 O, Cu2 shares edges with 1 Co and 2 Mn, and corners with 4 Co and 2 Mn. Through its 6 O, Co1 shares edges with 1 Cu and 4 Mn, and corners with 2 Cu. Through its 6 O, Co2 shares edges with 1 Cu, 2 Co and 2 Mn, and corners with 2 Cu. Through its 6 O, Mn1 shares edges with 1 Cu and 4 Co, and corners with 2 Cu. Through its 6 O, Mn2 shares edges with 1 Cu, 2 Co and 2 Mn, and corners with 2 Cu.", "No other structure of this formula was found to lie lower.", "The magnetic order is undecided, since the lowest states are too close to rank with confidence.", "The gap depends on the order: in r²SCAN+U and on the same k-points, another state, with opposed spins and no net moment, has a gap that is 0.15 eV narrower.", "In its magnetic order, a distortion strains the crystal by up to 1.2% and shifts atoms by up to 0.08 Å, which is averaged out in the structure that is given. Before that averaging, Cu1 has 6 O at 1.87 to 2.08 Å; Mn1 has 6 O at 1.86 to 1.92 Å; half of Mn2 has 6 O at 1.87 to 1.92 Å and half has 6 O (1 at 1.87, 4 at 1.88 and 1 at 1.93 Å).", "Occupations of the d shells' natural orbitals, out of 1 for each spin, with U = 2.3 eV on Co and 1.7 eV on Mn: Co1, majority 1.00, 0.99 × 2, 0.47, 0.46 and minority 0.98 × 2, 0.49, 0.38, 0.37; Co2, majority 0.99 × 3, 0.53, 0.51 and minority 0.98 × 2, 0.48, 0.37, 0.27; Mn1, majority 0.99 × 2, 0.98, 0.50 × 2 and minority 0.34, 0.32, 0.14, 0.12, 0.10; Mn2, majority 0.99 × 2, 0.97, 0.51, 0.50 and minority 0.34, 0.31, 0.14, 0.12, 0.10.", "The electrons with a U may settle in several states, and this is the lowest that a search found in this cell.", "The band gap runs from the top of the valence bands at a point near k = (0.89, 0.22, −0.51) in the majority spin to the bottom of the conduction bands at a point near k = (0.42, 0.32, −0.33) in the other. The least direct gap within one spin lies at a point near k = (0.56, 0.46, 0.35). Here k is in the reciprocal axes of the conventional cell.", "The crystal has moments on Cu, which has no U, and in our tests on such compounds the gap in r²SCAN+U was typically a third of HSE06's."]}, "run_times": {"relaxation_and_ground_state": ["The learned potential PET-OMat, first guess at the structure, which DFT may not use (24 atoms): 10 s on 4 vCPUs (AMD EPYC).", "r²SCAN+U single point, 132 runs (spin-polarised): from 12 s (24 atoms, 32 k-points, light settings) to 81 s (24 atoms, 108 k-points, light settings) on 16 vCPUs, summing to 69 min.", "r²SCAN+U single point (24 atoms, 75 k-points, light settings): 23 s on 4 vCPUs (AMD EPYC).", "r²SCAN+U search for the lowest filling of the orbitals, 4 runs (24 atoms, spin-polarised, light settings): from 43 s (12 k-points) to 10 min (16 k-points) on 4 vCPUs (AMD EPYC), summing to 22 min.", "r²SCAN+U single point, 3 runs (24 atoms, spin-polarised): from 67 s to 84 s (both of those: 48 k-points) on 16 vCPUs, summing to 3.7 min.", "r²SCAN+U relaxation, 10 runs (spin-polarised): from 41 s (24 atoms, 75 k-points, 6 steps) to 4.6 min (24 atoms, 160 k-points, 9 steps) on 16 vCPUs (AMD EPYC), summing to 15 min.", "r²SCAN+U single point with band energies, 3 runs (24 atoms, 192 k-points, spin-polarised): from 80 s (bands at 15 k-points) to 3.1 min (bands at 327 k-points) on 16 vCPUs (AMD EPYC), summing to 5.9 min.", "Together these used 26 vCPU-hours."]}}